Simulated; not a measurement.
{"formula": "Al2BiSb", "space_group": "I-42d", "property": "point defect", "of": {"defect": "interstitial Bi"}, "method": {"name": "HSE06 supercell at one k-point, with the atoms held where r²SCAN+rVV10 left them after a search in PBEsol, and corrected for its size", "program": "VASP 6.6.1, with our DFT code for the band gap and the permittivities, and pydefect 0.10.1 for the correction"}, "notes": ["Charges from +3 to −3 were calculated, in a supercell of 48 atoms whose images lie 11.7 Å apart. There, at one mean-value k-point, away from Γ, VASP relaxed 35 defect structures with PBEsol, and then, with r²SCAN+rVV10, the best at each charge that the defect held. A relaxation stops, often at its first step in the second functional, once it is predicted to gain under 4 meV more in the first or 8 meV in the second, and that gain is counted. One that runs out of steps may have up to 50 meV left. The size correction (after Kumagai and Oba) uses a static permittivity of 13.4.", "Each charge's spin was chosen at a k-point that splits degenerate levels, and in PBEsol unless another came close there, so a higher one may be the true one. Only its likeliest places were calculated, so a lower one may have been missed. Only the nearest neighbours are listed, so longer bonds may be left out.", "The remaining notes are on the crystal's structure and ground state.", "The ground state's two gaps alone don't show whether spin–orbit coupling has inverted the bands.", "Without spin–orbit coupling, the gap in r²SCAN+rVV10 of a compound of Pb, Bi or Po can be far wider than the real one, as it is in PbTe and Bi₂Te₃.", "With spin–orbit coupling a gap in r²SCAN+rVV10 is usually too narrow, unless the bands are inverted, so it needn't be nearer the real one than the gap without."], "caution": "Some of these results are doubtful; see the notes after them.", "structure": {"cell": {"a": 6.247, "c": 12.489}, "sites": [["Al", "8d", 0.2591, 0.25, 0.125], ["Bi", "4a", 0, 0, 0], ["Sb", "4b", 0, 0, 0.5]], "relaxed_in": "r²SCAN+rVV10", "starting_structure": "a calculated one from the Alexandria database"}, "values": {"host_band_gap_eV": 1.26, "stable_charges": [3, 1, 0, -1], "further_charges_may_be_stable": true, "transition_levels": [{"charges": "+3/+1", "above_valence_band_eV": 0.23, "below_conduction_band_eV": 1.04}, {"charges": "+1/0", "above_valence_band_eV": 0.55, "below_conduction_band_eV": 0.72}, {"charges": "0/-1", "above_valence_band_eV": 0.78, "below_conduction_band_eV": 0.48}]}, "ground_state": {"method": "r²SCAN+rVV10", "program": "our DFT code", "energy_above_hull_meV_per_atom": 14, "magnetic_order": "none"}, "notes_on_the_results": {"notes": ["VASP then ran HSE06 on six of the defect's structures and on the perfect cell, with the atoms held. Those are the states that were stable in r²SCAN or might become so, and the hybrid hasn't tested any other charge. The valence-band top is the perfect cell's highest level, moved by r²SCAN's step from its k-point to the true top, and the gap of 1.3 eV is HSE06's by our DFT code. These values leave out spin–orbit coupling, which narrows the ground state's gap by 0.39 eV.", "As the Fermi level rises through the gap, the defect's charge goes from +3 to +1, then 0, then −1. (+3/+1) lies 0.23 eV above the valence-band top and 1.04 eV below the conduction-band bottom. It takes more than one electron at once, but there the charge +2 lies 0.04 eV higher, so near that a negative U isn't shown. (+1/0) lies 0.55 eV above the valence-band top and 0.72 eV below the conduction-band bottom. (0/−1) lies 0.78 eV above the valence-band top and 0.48 eV below the conduction-band bottom.", "Counting from the valence-band top, the study from r²SCAN+rVV10's energies, in the same gap, has (+3/+2) at 0.22 eV; (+2/+1) at 0.24 eV; (+1/0) at 0.50 eV; (0/−1) at 0.74 eV.", "At a charge of −1, it has 3 Al at 2.64 to 2.82 Å and 1 Bi at 3.02 Å, and one Bi atom has moved 1.7 Å away from it. At a charge of 0, with one unpaired electron and 66% of the atoms' spin on two Bi, it has 3 Al at 2.67 to 2.90 Å and 1 Bi at 2.97 Å, and one Bi atom has moved 1.7 Å away from it. At a charge of +1, it has 2 Al at 2.62 to 2.96 Å and 2 Bi at 2.96 to 3.18 Å, and one Bi atom has moved 1.0 Å away from it. At a charge of +3, it has 4 Al at 2.96 Å, 3 Sb at 3.16 to 3.22 Å and 3 Bi at 3.21 Å.", "That near the valence-band top, and at so high a charge, (+3/+1) may not lie in the gap at all, given the error of the correction for the cell's size. The search stops at a charge of +3, though the defect has more electrons to lose. So a level may be missing where the Fermi level is low.", "The charge 0 is stable by only 0.11 eV, which is within this method's error, so it may not be stable at all."], "on_the_method": {"known_error": "This sort of defect wasn't checked systematically, but donors' levels deeper than 0.1 eV were 0.3 eV from measured ones on average, and anion vacancies' 0.5 eV."}}, "run_times": {"this_property": ["Our DFT code, r²SCAN single point, 2 runs (8 atoms): 5 s (36 k-points) and 8 s (147 k-points) on 4 vCPUs (AMD EPYC).", "Our DFT code, r²SCAN single point with band energies, 2 runs (8 atoms, 36 k-points): 6 s (bands at 14 k-points) and 10 s (bands at 49 k-points) on 4 vCPUs (AMD EPYC).", "Our DFT code, HSE06 single point with band energies (8 atoms, 75 k-points, bands at 3 k-points): 60 s on 16 vCPUs (AMD EPYC).", "Our DFT code, r²SCAN single point with band energies (8 atoms, 75 k-points, bands at 4 k-points): 6 s on 4 vCPUs (AMD EPYC).", "Our DFT code, r²SCAN DFPT Γ-point phonons, permittivity and Born charges with their ground state (8 atoms, 5×5×5 k-mesh, 9×9×9 k-mesh for the density and further k-points of its own for the field's response): 75 s on 16 vCPUs (AMD EPYC).", "pydefect, finite-size charge corrections, 50 runs: 2 to 4 s each on 4 vCPUs, summing to 2.1 min.", "Its runs, timed or not, include those on the perfect crystal, and the semilocal search for the defect's structures."]}}